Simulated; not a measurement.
{"formula": "Ba2MgSi2O7", "space_group": "C2/c", "property": "elastic stiffness", "method": {"name": "r²SCAN, from the stresses under strains of about 1% with the atoms relaxed, at 0 K", "program": "dft", "known_error": "In our tests of r²SCAN on semiconductors and insulators without moments, the bulk modulus was typically 6% from the measured one (167 crystals), and the shear modulus 4%, mostly too high (57)."}, "notes": ["The constants are the independent ones, in Voigt's notation, with x along a and y in the plane of a and b.", "The first three moduli are a polycrystal's, as Hill's means of Reuss's and Voigt's bounds, and they give the sound speeds and the Debye temperature. The hydrostatic bulk modulus is a single crystal's, in the limit of zero pressure. The minimum conductivity is Cahill's estimate of what vibrations alone would carry in the same solid fully disordered, at high temperature, and isn't the crystal's.", "An elastically stable crystal can still have unstable vibrations.", "The remaining notes are on the crystal's structure and ground state.", "The gap in r²SCAN is typically 20 to 30% too narrow, by our tests."], "values": {"bulk_modulus_GPa": 81.9, "shear_modulus_GPa": 36.9, "young_modulus_GPa": 96.3, "poisson_ratio": 0.3, "elastically_stable": true, "elastic_constants_GPa": {"C11": 159, "C12": 50.5, "C13": 59.5, "C22": 128, "C23": 49.3, "C33": 142, "C44": 31.3, "C55": 42.2, "C66": 30.4, "C15": -19.4, "C25": 5.8, "C35": -12.5, "C46": -7.5}, "density_g_per_cm3": 4.33, "hydrostatic_bulk_modulus_GPa": 80.8, "bulk_modulus_bounds_GPa": [80.8, 83.0], "shear_modulus_bounds_GPa": [35.1, 38.7], "universal_anisotropy_index": 0.53, "bulk_over_shear_modulus": 2.22, "young_moduli_along_x_y_z_GPa": [119, 99.6, 109], "linear_compressibilities_along_x_y_z_per_TPa": [3.51, 4.74, 4.13], "longitudinal_sound_speed_km_per_s": 5.5, "transverse_sound_speed_km_per_s": 2.92, "mean_sound_speed_km_per_s": 3.26, "debye_temperature_K": 395, "minimum_lattice_thermal_conductivity_W_per_m_K": 1.0}, "measured": ["Measured: bulk modulus 85 GPa (high-pressure synchrotron X-ray diffraction).", "Measured on Ba2MgSi2O7 (phase not stated): density 4.26 g/cm³ (Eu-doped)."], "structure": {"cell": {"a": 8.429, "b": 10.739, "c": 8.463, "beta": 110.77}, "sites": [["Ba", "8f", 0.2264, 0.0437, 0.4742], ["Mg", "4e", 0, 0.7417, 0.25], ["Si", "8f", 0.1145, 0.2835, 0.1367], ["O", "4e", 0, 0.3343, 0.25], ["O", "8f", 0.0291, 0.3523, 0.9551], ["O", "8f", 0.1105, 0.1337, 0.132], ["O", "8f", 0.1983, 0.1567, 0.7673]], "relaxed_in": "r²SCAN", "starting_structure": "a calculated one from the Materials Project"}, "ground_state": {"method": "r²SCAN", "program": "dft", "energy_above_hull_meV_per_atom": 0, "magnetic_order": "none"}, "run_times": {"this_property": ["r²SCAN relaxation in a fixed cell for the elastic constants, 9 runs (24 atoms, 63 k-points): from 14 s (2 steps) to 34 s (5 steps) on 16 vCPUs (AMD EPYC), summing to 3.6 min."]}}